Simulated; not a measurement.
{"formula": "SrLa3MgAlO8", "space_group": "Amm2", "property": "surface energy and band edges", "of": {"face": "(1 1 1)", "terminations": ["2 O, with SrLa at 0.70 Å beneath it as cut", "MgAlO2, with 2 O at 0.63 Å and 2 La at 1.32 Å beneath it as cut"]}, "method": {"name": "r²SCAN on a slab", "program": "dft"}, "notes": ["The cut breaks 17.9 La–O (2.58 to 2.75 Å), 6.0 Sr–O (2.65 to 2.73 Å), 4.0 Al–O (1.85 to 2.02 Å) and 4.0 Mg–O (1.98 to 2.27 Å) bonds per nm², for the two new faces together.", "The slab's two sides differ, so its energy and stress are their means, and any pair of numbers is in the order of the terminations.", "The slab is bare and stoichiometric. A learned potential (PET-OMat) chose its cut.", "The remaining notes are on the crystal's structure and ground state.", "The gap in r²SCAN is typically 20 to 30% too narrow, by our tests."], "caution": "Some of these results are doubtful; see the notes after them.", "structure": {"cell": {"a": 5.396, "b": 5.415, "c": 12.601}, "sites": [["Sr", "2a", 0, 0, 0], ["La", "2a", 0, 0, 0.2799], ["La", "2b", 0.5, 0, 0.5041], ["La", "2b", 0.5, 0, 0.7825], ["Mg", "2b", 0.5, 0, 0.1374], ["Al", "2a", 0, 0, 0.6434], ["O", "2a", 0, 0, 0.4734], ["O", "2a", 0, 0, 0.8037], ["O", "2b", 0.5, 0, 0.3171], ["O", "2b", 0.5, 0, 0.968], ["O", "8f", 0.2435, 0.2397, 0.6443]], "relaxed_in": "r²SCAN", "starting_structure": "a calculated one from the Materials Project", "slab": {"atoms": 70, "thickness_A": 18.3, "surface_cell": {"a": 6.86, "b": 7.64, "gamma": 73.8}}}, "values": {"mean_surface_energy_J_per_m2": null, "ionisation_energy_eV": null, "electron_affinity_eV": null}, "ground_state": {"method": "r²SCAN", "program": "dft", "energy_above_hull_meV_per_atom": 5, "magnetic_order": "none"}, "notes_on_the_results": {"notes": ["As cut, the slab has an electric field inside, from a polar cut or from charge that passes between its sides, and it wasn't relaxed. Another termination of this face needn't have one. Such a field tilts a slab's levels, and makes its energy depend on its thickness. So its figures are unreliable, and none is given as a value."], "on_the_method": {"known_error": "None applies, since it gives no value."}}, "run_times": {"this_property": ["The learned potential PET-OMat, first guess at the structure, which DFT may not use (14 atoms): 14 s on 4 vCPUs (AMD EPYC).", "The learned potential PET-OMat, screening and relaxations of candidate slabs, 5 runs (at most 128 atoms): from 75 s (1 face) to 9.3 min (14 faces) on 16 vCPUs, summing to 17 min.", "r²SCAN single point, 9 runs: from 17 s (14 atoms, 4×4×4 k-mesh) to 4.0 min (84 atoms, 6 k-points, cell with vacuum) on 4 vCPUs (Intel Xeon), summing to 8.2 min.", "r²SCAN single point, 18 runs: from 23 s (84 atoms, 2 k-points, cell with vacuum) to 9.6 min (140 atoms, 48 k-points, cell with vacuum) on 16 vCPUs (Intel Xeon), summing to 42 min.", "r²SCAN relaxation in a fixed cell, 4 runs (cell with vacuum): from 18 s (28 atoms, 9 k-points, 7 steps) to 4.1 min (126 atoms, 6 k-points, 6 steps) on 16 vCPUs, summing to 5.8 min.", "r²SCAN single point with band energies, 2 runs (cell with vacuum): 80 s (42 atoms, 12 k-points, bands at 29 k-points) and 4.9 min (126 atoms, 6 k-points, bands at 14 k-points) on 16 vCPUs (Intel Xeon).", "r²SCAN single point with band energies (14 atoms, 36 k-points, bands at 1 k-point): 12 s on 4 vCPUs (Intel Xeon).", "HSE06 single point with band energies (14 atoms, 36 k-points, bands at 1 k-point): 19 s on 16 vCPUs (Intel Xeon).", "HSE06 single point, 2 runs (cell with vacuum): 62 s (28 atoms, 6 k-points) and 2.5 min (84 atoms, 2 k-points) on 16 vCPUs (Intel Xeon).", "Together these used 21 vCPU-hours.", "These runs were for 7 cuts of its faces together."]}}